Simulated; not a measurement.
{"formula": "Ba3OS2", "space_group": "C2/c", "property": "band gap", "method": {"name": "HSE06, without phonons or spin–orbit coupling, but for the values that name the coupling", "program": "dft", "known_error": "In our tests on 150 semiconductors to which it gave 1 to 4 eV, HSE06 missed the measured gap by 0.3 eV on average, and was up to about 1 eV too narrow in ionic ones."}, "notes": ["Coordinates of k are in the reciprocal axes of the conventional cell."], "structure": {"cell": {"a": 6.846, "b": 13.933, "c": 15.253, "beta": 95.2}, "sites": [["Ba", "4e", 0, 0.0217, 0.25], ["Ba", "4e", 0, 0.3953, 0.25], ["Ba", "8f", 0.1766, 0.3195, 0.8698], ["Ba", "8f", 0.2323, 0.0969, 0.5274], ["O", "8f", 0.22, 0.4938, 0.8432], ["S", "8f", 0.24, 0.102, 0.9278], ["S", "8f", 0.2217, 0.2094, 0.3429]], "relaxed_in": "r²SCAN+rVV10", "starting_structure": "a calculated one from the Alexandria database"}, "values": {"band_gap_eV": 3.85, "gap_type": "indirect, but nearly direct", "valence_top_at": "zone-boundary point k = (0.5, 0.5, −0.5)", "conduction_bottom_at": "zone-boundary point k = (0, 1, 0)", "least_direct_gap_eV": 3.87, "least_direct_gap_at": "zone-boundary point k = (0, 1, 0)", "band_gap_with_spin_orbit_eV": 3.85}, "ground_state": {"method": "r²SCAN+rVV10", "program": "dft", "energy_above_hull_meV_per_atom": 107, "band_gap_eV": 3.12, "magnetic_order": "none"}, "notes_on_the_results": {"notes": ["Spin–orbit coupling doesn't change the gap in r²SCAN on this structure, and so is taken not to change HSE06's."]}, "run_times": {"this_property": ["HSE06 single point with band energies (24 atoms, 12 k-points, bands at 6 k-points): 69 s on 32 vCPUs (Intel Xeon).", "r²SCAN single point (24 atoms, 16 k-points): 24 s on 4 vCPUs (AMD EPYC).", "r²SCAN single point (24 atoms, 75 k-points): 12 s on 16 vCPUs (AMD EPYC).", "r²SCAN single point with band energies, 3 runs (24 atoms, 16 k-points): from 8 s (bands at 9 k-points) to 16 s (bands at 27 k-points) on 16 vCPUs (AMD EPYC), summing to 36 s.", "r²SCAN+SOC single point with band energies (24 atoms, 16 k-points, with a search for the band edges over many further k-points): 35 s on 16 vCPUs (AMD EPYC).", "Together these used 61 vCPU-minutes.", "Of these, the runs added for a study of the band edges with spin–orbit coupling (methods run: r²SCAN, r²SCAN+SOC) used 24 vCPU-minutes.", "A calculation may also rest on runs that weren't added for it."]}}